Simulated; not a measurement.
{"formula": "Fe5Ir", "space_group": "Cmmm", "property": "plasma frequency and Fermi velocity", "method": {"name": "r²SCAN", "program": "The DFT code and BoltzTraP2 26.3.1", "known_error": "In our tests on 28 metals, its plasma frequencies missed the measured ones by 13% in the median and were mostly too high, most of all in the magnets Fe and FeSn, at 1.7 and 2.6 times the measured."}, "notes": ["BoltzTraP2 interpolated the bands from 434 irreducible k-points. The sums over the Fermi surface are at 300 K, without spin–orbit coupling. The plasma frequency is Drude's, unscreened. All electrons are taken to have one mean free path λ, which isn't calculated. Correlations that make electrons heavier are left out.", "These are the figures of the magnetic order that is given, and can change much with that order.", "The remaining notes are on the crystal's structure and ground state.", "r²SCAN puts the magnetic metals Cr, Fe and Co too low in energy beside many of their compounds, so one that has been made can seem unstable, most of all where that element is among its competing phases.", "The magnetic orders were compared without spin–orbit coupling, which is strong on Ir, and can change which is lowest.", "r²SCAN can give a metal moments that are too large, or that the real one lacks, and can choose the wrong order."], "structure": {"cell": {"a": 4.121, "b": 8.767, "c": 4.106}, "sites": [["Fe", "2a", 0, 0, 0], ["Fe", "4i", 0, 0.3301, 0], ["Fe", "4j", 0, 0.168, 0.5], ["Ir", "2c", 0.5, 0, 0.5]], "relaxed_in": "r²SCAN", "starting_structure": "a calculated one from the Alexandria database"}, "values": {"plasma_frequency_eV": 4.77, "rms_fermi_velocity_1e5_m_per_s": 4.77, "resistivity_times_mean_free_path_1e-16_ohm_m2": 13.0, "lowest_plasma_frequency_eV": 3.92, "highest_plasma_frequency_eV": 5.14, "resistivity_times_mean_free_path_along_best_axis_1e-16_ohm_m2": 11.3, "resistivity_times_mean_free_path_along_worst_axis_1e-16_ohm_m2": 16.7, "spin_polarisation_of_current_percent": 38}, "ground_state": {"method": "r²SCAN", "program": "dft", "energy_above_hull_meV_per_atom": 2, "magnetic_order": "ferromagnetic"}, "notes_on_the_results": {"notes": ["The plasma frequency is 5.14 eV along b, 5.14 along a and 3.92 along c, with a root mean square of 4.77.", "The resistivity times λ is 11.3 × 10⁻¹⁶ Ω m² along a, 12.0 along b and 16.7 along c, with a harmonic mean of 13.0.", "The mean plasma frequency is 3.96 eV for the majority spin and 2.66 eV for the minority spin, which add in squares. In these sums the two spins have 0.13 and 0.34 states per eV and atom, with root-mean-square velocities of 7.50 and 3.14 × 10⁵ m/s. With one relaxation time, the current's spin polarisation is 38%, in favour of the majority spin."]}, "run_times": {"this_property": ["r²SCAN single point with band energies, 3 runs (6 atoms, 1,152 k-points, spin-polarised): from 16 s (bands at 170 k-points) to 21 s (bands at 320 k-points) on 16 vCPUs (AMD EPYC), summing to 57 s.", "BoltzTraP2, band interpolation and Boltzmann transport, 2 runs (6 atoms, 14 bands): 32 s (170 irreducible k-points) and 38 s (434 irreducible k-points) on 4 vCPUs (AMD EPYC).", "Together these used 20 vCPU-minutes."]}}